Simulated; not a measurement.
{"formula": "C38H24Co2N6O10", "space_group": "P-1", "property": "effective masses", "method": {"name": "r²SCAN+rVV10 without spin–orbit coupling or phonons, as the bare bands' conductivity masses, averaged over each edge's carriers at 300 K", "program": "The DFT code and BoltzTraP2 26.3.1"}, "notes": ["A carrier's mass is the harmonic mean over directions.", "The distance to the next band is the least at one k-point, among the states within 0.1 eV of the edge.", "A density-of-states mass is that of one band with both spins which would hold as many carriers.", "The moments are held in their order, which a real crystal may have lost at 300 K. Another order, even of nearly the same energy, can halve or double a heavy mass.", "Values are capped at 50 mₑ. A heavier mass is only rough, and the interpolation's noise can make it far too light.", "Coordinates of k are in the reciprocal axes of the conventional cell.", "The remaining notes are on the crystal's structure and ground state.", "Without a U, the gap in r²SCAN+rVV10 of a compound with moments on an open d shell can be several times too narrow.", "r²SCAN+rVV10 can choose the wrong magnetic order, or give one to a crystal that really has none."], "caution": "Some of these results are doubtful; see the notes after them.", "structure": {"cell": {"a": 7.305, "b": 9.62, "c": 11.879, "alpha": 106.01, "beta": 103.98, "gamma": 90.88}, "sites": [["N", "2i", 0.1599, 0.2811, 0.2417], ["N", "2i", 0.211, 0.8464, 0.5451], ["N", "2i", 0.3101, 0.9032, 0.0537], ["H", "2i", 0.0257, 0.5929, 0.468], ["H", "2i", 0.1377, 0.9661, 0.3574], ["H", "2i", 0.1018, 0.1666, 0.3539], ["H", "2i", 0.1928, 0.4107, 0.9015], ["H", "2i", 0.2197, 0.7791, 0.5992], ["H", "2i", 0.2406, 0.4092, 0.1457], ["H", "2i", 0.3003, 0.6958, 0.0707], ["H", "2i", 0.3359, 0.3063, 0.534], ["H", "2i", 0.3457, 0.1155, 0.0523], ["H", "2i", 0.4231, 0.8021, 0.7499], ["H", "2i", 0.4814, 0.5654, 0.3192], ["H", "2i", 0.4714, 0.2369, 0.7241], ["Co", "2i", 0.0734, 0.8244, 0.9022], ["C", "2i", 0.0075, 0.6485, 0.3988], ["C", "2i", 0.0356, 0.2124, 0.7801], ["C", "2i", 0.0557, 0.1353, 0.8749], ["C", "2i", 0.0708, 0.8586, 0.3371], ["C", "2i", 0.0977, 0.4221, 0.7182], ["C", "2i", 0.0971, 0.7876, 0.4269], ["C", "2i", 0.1157, 0.3543, 0.8095], ["C", "2i", 0.1769, 0.5756, 0.7437], ["C", "2i", 0.1896, 0.2556, 0.3496], ["C", "2i", 0.2665, 0.3916, 0.2343], ["C", "2i", 0.3078, 0.98, 0.5918], ["C", "2i", 0.3218, 0.3373, 0.4519], ["C", "2i", 0.3646, 0.8058, 0.1148], ["C", "2i", 0.3903, 0.0394, 0.1035], ["C", "2i", 0.4007, 0.4788, 0.3325], ["C", "2i", 0.4313, 0.0141, 0.7185], ["C", "2i", 0.4306, 0.4541, 0.446], ["C", "2i", 0.4803, 0.9147, 0.784], ["C", "2i", 0.4908, 0.8428, 0.2275], ["O", "2i", 0.0574, 0.9991, 0.843], ["O", "2i", 0.0679, 0.2117, 0.9826], ["O", "2i", 0.1946, 0.6195, 0.6575], ["O", "2i", 0.2162, 0.6544, 0.8544], ["O", "2i", 0.3007, 0.0709, 0.5363]], "relaxed_in": "r²SCAN+rVV10", "starting_structure": "a measured one from the Crystallography Open Database"}, "values": {"electron_mass_mₑ": 6.8, "electron_masses_by_direction_mₑ": {"at 4° from [111]": 3.0, "at 12° from [1−11]": 12, "at 20° from a": 32}, "electron_mass_within_layers_mₑ": 4.9, "electron_density_of_states_mass_mₑ": 4.9, "effective_density_of_conduction_states_at_300_K_per_cm3": 2.7e+20, "conduction_bottom_at": "near k = (0.34, −0.13, 0.28)", "distance_to_the_next_conduction_band_of_its_spin_eV": 0.06, "distance_to_the_conduction_bottom_of_the_other_spin_eV": 0.08, "hole_mass_mₑ": "over 50", "hole_masses_by_direction_mₑ": {"at 5° from [111]": 45, "at 13° from [11−1]": "over 50", "at 7° from [1−10]": "over 50"}, "hole_mass_within_layers_mₑ": "over 50", "hole_density_of_states_mass_mₑ": 13, "effective_density_of_valence_states_at_300_K_per_cm3": 1.2e+21, "valence_top_at": "zone-boundary point k = (0.5, −0.5, 0)", "distance_to_the_next_valence_band_of_its_spin_eV": 0.02, "distance_to_the_valence_top_of_the_other_spin_eV": 0.15}, "ground_state": {"method": "r²SCAN+rVV10", "program": "dft", "energy_above_hull_meV_per_atom": 208, "magnetic_order": "ferromagnetic", "kind_of_order_is_decided_in_this_method": false}, "notes_on_the_results": {"notes": ["Holes, whose edge lies at the zone-boundary point k = (0.5, −0.5, 0): 45.0 mₑ at 5° from [111], 680 at 13° from [11−1] and 860 at 7° from [1−10], with a harmonic mean of 120. Within the layers the mass runs from 45.3 mₑ along [111] to 790 at 15° from [1−11], with a harmonic mean of 86, or 47.5 with the heavier counted as 50. Their density-of-states mass, that of one band with both spins which would hold as many carriers as all their valleys do, is 13.3 mₑ. At the edge's own wavevector, the next band of its spin lies 0.07 eV lower. Among the states within 0.1 eV of the edge, that vertical distance falls to about 0.02 eV. The other spin's edge lies about 0.15 eV lower.", "HSE06 puts the conduction bottom at zone-boundary point k = (0.5, 0, 0), so the electrons' masses may differ from these.", "HSE06 puts the valence top at zone-boundary point k = (0.5, 0, −0.5), so the holes' masses may differ from these.", "The gap of these bands, 1.72 eV, is well under HSE06's, 3.33, but HSE06 can overstate the gaps of such compounds, so either may be the nearer.", "The remaining notes are on the crystal's structure and ground state.", "The magnetic order is undecided, since the lowest states are too close to rank with confidence.", "The gap depends on the order: in r²SCAN+rVV10 and on the same k-points, another state, with opposed spins and no net moment, has a gap that is 0.05 eV wider."], "on_the_method": {"known_error": "We have no test on magnets or on bands as narrow as its electrons' and holes', whose masses depend strongly on the functional, and whose real carriers often hop as small polarons."}}, "run_times": {"this_property": ["r²SCAN+rVV10 single point with band energies, 6 runs (80 atoms, 60 k-points, spin-polarised): from 66 s (bands at 1 k-point) to 5.6 min (bands at 320 k-points) on 16 vCPUs (AMD EPYC), summing to 17 min.", "BoltzTraP2, band interpolation and Boltzmann transport (80 atoms, 15 bands, 312 irreducible k-points): 5 s on 4 vCPUs (Intel Xeon).", "Together these used 4.6 vCPU-hours."]}}